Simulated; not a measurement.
{"formula": "CePtCd", "space_group": "P-62m", "property": "relaxed structure and formation energy", "method": {"name": "r²SCAN", "program": "our DFT code", "known_error": "On alloys and other crystals with few anions or none in our tests, it missed measured formation enthalpies by 0.05 eV per atom and volumes by 1.5% on average."}, "notes": ["A learned potential took the relaxation's first steps, and DFT finished it. No distortion of lower symmetry was looked for, except any that an order of spins or orbitals brings, so the crystal may be unstable against one.", "The values with spin–orbit coupling rest on a further run, with no atom moved and the spins started along c. All the others leave it out. In our tests on six compounds, our DFT code and VASP differed by 0.01 eV per atom on average in the coupling's effect on the formation energy.", "The hull is built from a list of measured and predicted phases of these elements, in the same method. Most of those were relaxed by a learned potential and then loosely by DFT, which in a few left the potential's cell as it was.", "In our tests the cohesive energies of 22 transition metals missed by 0.4 eV per atom on average, and a compound carries its elements' errors in proportion.", "The states at the Fermi level are averaged over about 0.1 eV.", "A label such as Pt1 counts that element's sites, in the structure's order.", "The formation energy is relative to fcc Ce, fcc Pt and hcp Cd.", "r²SCAN leaves the 4f electron of trivalent Ce at the Fermi level, which can make an insulator a metal. A partly filled 4f shell has several states in r²SCAN, and a calculation can end in one that is up to 0.1 eV per atom above the lowest.", "r²SCAN can give a metal moments that are too large, or that the real one lacks, and can choose the wrong order.", "The moment on Ce is the spin alone, without the orbital moment, which opposes the spin and is usually larger."], "caution": "Some of these results are doubtful; see the notes after them.", "values": {"formation_energy_eV_per_atom": -0.894, "energy_above_hull_meV_per_atom": 0, "cohesive_energy_eV_per_atom": 4.47, "band_gap_eV": 0.0, "states_at_fermi_level_per_eV_per_atom": 1.06, "unenhanced_sommerfeld_coefficient_mJ_per_K2_per_mol_of_atoms": 2.49, "density_g_per_cm3": 10.73, "volume_Å3_per_atom": 23.09, "magnetic_order": "ferromagnetic", "kind_of_order_is_decided_in_this_method": false, "net_moment_μB_per_formula_unit": 1.14, "formation_energy_with_spin_orbit_eV_per_atom": -0.87, "band_gap_with_spin_orbit_eV": 0.0, "states_at_fermi_level_with_spin_orbit_per_eV_per_atom": 1.1, "dimensions_of_bonding": 3, "is_polar": false, "nearest_neighbours_Å": {"Pt–Cd": 2.79, "Ce–Pt": 3.09}, "neighbours": {"Ce": "5 Pt (4 at 3.09 and 1 at 3.14 Å) and 6 Cd (2 at 3.33 and 4 at 3.41 Å)", "Pt1": "6 Cd at 2.79 Å and 3 Ce at 3.14 Å", "Pt2": "3 Cd at 2.94 Å and 6 Ce at 3.09 Å", "Cd": "4 Pt (2 at 2.79 and 2 at 2.94 Å), 2 Cd at 3.30 Å and 6 Ce (2 at 3.33 and 4 at 3.41 Å)"}, "lowest_mixture_of_other_formulas": [{"formula": "Ce2Pt2Cd", "space_group": "P4/mbm", "share_of_atoms": 0.556, "formation_energy_eV_per_atom": -1.025, "structure_is_from": "the Materials Project"}, {"formula": "CePtCd2", "space_group": "Cmcm", "share_of_atoms": 0.444, "formation_energy_eV_per_atom": -0.709, "structure_is_from": "Alexandria"}], "energy_above_that_mixture_meV_per_atom": -10}, "structure": {"cell": {"a": 7.679, "c": 4.069}, "sites": [["Ce", "3f", 0.4088, 0, 0], ["Pt", "1a", 0, 0, 0], ["Pt", "2d", "1/3", "2/3", 0.5], ["Cd", "3g", 0.7518, 0, 0.5]], "relaxed_in": "r²SCAN", "before_relaxation": {"source": "a calculated one from the Materials Project", "space_group": "P-62m", "cell": {"a": 7.666, "c": 4.083}, "sites": [["Ce", "3f", 0.408, 0, 0], ["Pt", "1a", 0, 0, 0], ["Pt", "2d", "1/3", "2/3", 0.5], ["Cd", "3g", 0.7514, 0, 0.5]]}}, "notes_on_the_results": {"notes": ["Another structure of this formula, one built by analogy with a form of CePtZn, in space group Pnma, lies 4 meV per atom below the crystal, which counts as a tie, and has nearly the same volume.", "The relaxed crystal is itself among the listed phases, one from the Materials Project, and the Materials Project or the COD lists a sample in its space group.", "The magnetic order is undecided, since the lowest states are too close to rank with confidence."]}, "run_times": {"relaxation_and_ground_state": ["Our DFT code, r²SCAN single point, 6 runs (9 atoms): from 58 s (250 k-points, light settings) to 6.0 min (588 k-points, spin-polarised) on 4 vCPUs (AMD EPYC), summing to 18 min.", "Our DFT code, r²SCAN single point, 9 runs (spin-polarised): from 73 s (18 atoms, 5×5×5 k-mesh, light settings) to 58 min (18 atoms, 224 k-points) on 16 vCPUs (AMD EPYC), summing to 2.8 h.", "Our DFT code, r²SCAN single point, 2 runs (18 atoms, 180 k-points, spin-polarised, light settings): 18 to 19 min each on 32 vCPUs (AMD EPYC).", "Our DFT code, r²SCAN relaxation (9 atoms, 225 k-points, spin-polarised, 6 steps): 2.3 min on 16 vCPUs (AMD EPYC).", "Our DFT code, r²SCAN relaxation, 3 runs (18 atoms, spin-polarised): from 51 min (135 k-points, 5 steps) to 85 min (224 k-points, 4 steps) on 32 vCPUs (AMD EPYC), summing to 3.5 h.", "Our DFT code, r²SCAN relaxation, with its SCF unconverged, 3 runs (18 atoms, spin-polarised): from 13 min (135 k-points) to 22 min (224 k-points) on 16 vCPUs (AMD EPYC), summing to 53 min.", "Our DFT code, r²SCAN single point, with its SCF unconverged, 2 runs (18 atoms, 180 k-points, spin-polarised, light settings): 16 min each on 16 vCPUs (AMD EPYC).", "Our DFT code, r²SCAN single point with band energies (9 atoms, 448 k-points, bands at 280 k-points, spin-polarised): 23 min on 16 vCPUs (AMD EPYC).", "Our DFT code, r²SCAN single point with density of states (9 atoms, 96 k-points, 768-point k-mesh for the density of states, spin-polarised): 6.7 min on 16 vCPUs (AMD EPYC).", "Our DFT code, r²SCAN+SOC single point with density of states (9 atoms, 96 k-points, 768-point k-mesh for the density of states): 36 min on 16 vCPUs (AMD EPYC).", "Together these used 220 vCPU-hours."]}}